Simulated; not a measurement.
{"fragment": "PtF6", "formula": "PtF6", "covered_by": "N(CH3)2*, 6 in the cell, or 3.8 a nm²", "face": "PtSi(011)", "about": "Part of a network of reactions for the thermal atomic layer deposition of PtSi on itself. The slab was cut from the crystal at rev-vdW-DF2's lattice (a = 5.657, b = 3.626, c = 5.967 Å), and is 8.2 Å thick, with its lowest 50% of atoms held and Si outermost. In rev-vdW-DF2 it had the lowest surface energy of 37 endings of 9 low-index faces that aren't polar, each in its smallest cell, at chemical potentials midway between those of the film's equilibria with its two neighbouring solids. In rev-vdW-DF2's tests of this slab with Cl, CO and an adatom, a finer k-mesh than the energies' moved an energy of adsorption by up to 0.02 eV (1.4%), and more held layers by 0.11 eV (9.7%), where the percentages are of those energies' mean size.", "method": "Plane-wave PAW DFT in our DFT code. rev-vdW-DF2 made the structures and vibrations, from starts that learned potentials proposed, and r²SCAN+rVV10, optB88-vdW and RPBE are single points on those structures. optB88-vdW is close kin to rev-vdW-DF2, so their agreement shows little. RPBE has no dispersion, so it binds large fragments too weakly, to the slab and to each other. A star marks what is adsorbed. Energies are electronic, with no zero-point energy unless they say so. PET-MAD ran with D3 dispersion. The slab is Pt48Si48, with its lowest 48 atoms held, in a cell of 1.58 nm² by 27.5 Å, with a dipole correction. Its k-mesh is 2×2 shifted for structures and 2×2 shifted for energies, which are extrapolated from a Gaussian smearing of 0.2 eV. Each energy had a search for lower electronic states. rev-vdW-DF2's also tested for a magnet, and the other methods have spin only where it found one. In a bond or a structure the slab's atoms are marked (s) and the layer's (l), and z is from the slab's highest atom under the layer alone. Atoms count as bonded within 1.22 times the sum of their covalent radii plus 0.1 Å, and hollows of different stacking aren't told apart. Wavenumbers are with the slab held still, so by the reduced mass the stretch of a bond to one of its atoms is too low, by up to about half where that atom is much the lighter. The layer is held still too, so the stretch of a heavy atom's bond to one of its light atoms can be several times too low. The layer's copies are spectators, and whatever the equation names is added to them. Every structure has that same count, which stay whole on the slab but are arranged anew, and its energy is taken against the layer alone, as its own search arranged it, which needn't be the lowest way. What is added can squeeze the spectators into the rest of a small cell, which can cost more than on a wide face at this coverage. Only a metal atom that is added, bare or in a complex, may bond to spectators, and not if one of its ligands is their like. Any other bond to one counts as another species, and so as another step. Whether such a layer would form, or last at a process's temperature, isn't tested here.", "the_layer_alone_in_rev-vdW-DF2": {"copies_by_their_bonds": {"N to 1 Si": 6}}, "known_errors": ["Against 9 binding energies of H, O and small molecules on Ru, Rh and Ir, derived from measurements, the mean absolute error was 0.33 eV (29% of the mean size) in rev-vdW-DF2, 0.49 (43%) in r²SCAN+rVV10, 0.33 (29%) in optB88-vdW and 0.29 (25%) in RPBE. In rev-vdW-DF2, all of them were too strong. RPBE's error is mostly that of NH₃ and two alkanes, which it binds too weakly or not at all. In rev-vdW-DF2, 7 differences between them of over 0.2 eV (0.61 on average) were 25% off, and 100% had the right sign. So rev-vdW-DF2 missed our pass mark (0.2 eV and 25%, with differences under 50% off and 85% right in sign). Trends between faces are barely tested. No measured case had a halogen, a precursor or a large ligand, or was on Mo or a compound.", "In all 26 whole reactions that were checked against tabulated enthalpies (of metal halides, carbonyls and RuO₄), all four methods put the way from the gaseous precursor to the film too far uphill, by a mean 1.6 to 1.9 eV a molecule (47% to 57% of the mean size). Their spread doesn't show this error, and how it's shared among the steps is unknown.", "That check is of clean faces. Among spectators only two values were checked, water's binding among O on Ru and CO's barrier to burning among O on Rh (with 0.44 of a layer, against the measured 0.5), and the mean absolute error was 0.18 eV (20% of the mean size) in rev-vdW-DF2, 0.33 (37%) in r²SCAN+rVV10, 0.18 (21%) in optB88-vdW and 0.27 (30%) in RPBE. These are too few for a pass.", "A lower arrangement may exist. A fragment that is no step's reactant has seldom had such a start.", "Of 161 random states and tops on covered faces, a search twice as long from another seed found one lower by over 0.1 eV for 29 (18%), by 1.12 eV at most, and only a higher one for 25. It found one for 1 of the 2 that had none.", "In 14 random cases with no spin in the narrower cells, VASP's r²SCAN+rVV10 gave the saddles' heights over their two ends within 0.008 eV of this program's on average (1.0% of their mean size), and 0.04 eV at worst."], "search": "The learned potential PET-MAD relaxed 56 starts, and then 32 changes to the lowest. The starts brought the free molecule down onto the layer or into a hole in it, or took its poses from the clean face, so a lower form may lie behind a barrier. Some were set aside, as it broke up (5 starts); a spectator broke up (3 starts); one of the slab's atoms left its site (1 start). Another learned potential relaxed the lowest again. DFT relaxed 6 of the proposed structures.", "reaction": "PtF6(g) → PtF6*", "its_energy_eV": {"covered": {"rev-vdW-DF2": -3.67, "r²SCAN+rVV10": -4.04, "optB88-vdW": -3.94, "RPBE": -2.57, "range": "1.47 eV, 41% of their mean size (0.37 eV without RPBE)", "signs": "agree"}, "clean": {"rev-vdW-DF2": -6.41, "r²SCAN+rVV10": -7.24, "optB88-vdW": -6.62, "RPBE": -5.53}}, "in_rev-vdW-DF2": {"bonded": "it lies clear of the slab", "bonded_on_the_clean_face": "F to 1 Si (×2)", "bonds_to_the_slab_Å": "none, and the nearest contact is 3.33 Å", "own_bonds_Å": {"Pt1–F2": 1.94, "Pt1–F3": 1.94, "Pt1–F4": 1.94, "Pt1–F5": 1.94, "Pt1–F6": 1.97, "Pt1–F7": 1.91}, "bader_charge_e": -1.36, "bader_charges_e": {"Pt1": 2.05, "F2": -0.58, "F3": -0.58, "F4": -0.56, "F5": -0.58, "F6": -0.61, "F7": -0.5}, "work_function_eV": {"the_layer_alone": 3.67, "with_it": 6.52}, "moment_of_the_cell_μB": 0.35, "wavenumbers_cm-1": "36 42 45 56 79 86 191 199 202 223 226 230 258 259 264 491 512 531 566 571 607", "to_the_nearest_spectators_Å": ["F6–H(l) 2.06", "F3–H(l) 2.10", "F5–H(l) 2.18"], "structure_Å": "Pt1 0.00 0.00 4.67; F2 1.94 0.02 4.55; F3 -1.94 -0.03 4.74; F4 0.01 -1.93 4.76; F5 -0.03 1.94 4.55; F6 -0.08 -0.10 2.71; F7 0.08 0.11 6.57; H(l) 1.03 -1.82 2.62; H(l) -3.42 -0.01 3.26; H(l) 0.62 3.74 3.51"}, "notes": ["PtF6* is bound differently on the clean face (F to 1 Si (×2)), so the two faces' values are of unlike states."], "doubts": ["Some of these results are doubtful; see the notes after them."], "notes_on_the_results": {"doubts": ["PtF6* has no bond to the surface, but a Bader charge of -1.36 e in rev-vdW-DF2. The energy of such a transfer of charge depends on the cell's area, and these functionals tend to overstate it.", "In rev-vdW-DF2 5 of 6 starts of PtF6* didn't stay as they were. The lowest of those became PtF4* + 2 F*, 5.18 eV below the given state, which may be short-lived.", "In rev-vdW-DF2 1 of 4 starts of PtF6* on the clean face didn't stay as they were. The lowest of those became Pt* + 6 F*, 9.68 eV below the given state, which may be short-lived.", "On PET-MAD 42 of 112 starts of PtF6* on the clean face broke up, so it may split as it lands. Its state is only the lowest that stayed whole."]}, "run_times": ["a search for a fragment's layers with the learned potential PET-MAD (204 atoms): 10,237 s on 16 vCPUs (AMD EPYC).", "anneals by molecular dynamics, and relaxations with a learned potential, and not DFT (150 atoms): 107 s on one shared H100.", "relaxations with a learned potential, and not DFT, 2 runs (150 to 157 atoms): 2 s each on one shared H100.", "rev-vdW-DF2 relaxation of a slab in our DFT code, 15 runs (150 to 157 atoms): 152 to 3,874 s each on 16 vCPUs (AMD EPYC, Intel Xeon).", "rev-vdW-DF2 single point on a slab in our DFT code, with a search for lower electronic states, 5 runs (150 to 157 atoms): 56 to 1,452 s each on 16 vCPUs (AMD EPYC, Intel Xeon).", "a search for a fragment's poses with the learned potential PET-MAD (103 atoms): 960 s on 16 vCPUs (AMD EPYC).", "a search for a fragment's poses among spectators with the learned potential PET-MAD (157 atoms): 1,591 s on 16 vCPUs (Intel Xeon).", "r²SCAN+rVV10 single point on a slab in our DFT code, with a search for lower electronic states, 3 runs (150 to 157 atoms): 190 to 1,034 s each on 16 vCPUs (AMD EPYC, Intel Xeon).", "optB88-vdW single point on a slab in our DFT code, with a search for lower electronic states, 3 runs (150 to 157 atoms): 62 to 607 s each on 16 vCPUs (AMD EPYC, Intel Xeon).", "RPBE single point on a slab in our DFT code, with a search for lower electronic states, 3 runs (150 to 157 atoms): 51 to 743 s each on 16 vCPUs (AMD EPYC, Intel Xeon).", "rev-vdW-DF2 force constants of an adsorbate by finite differences in our DFT code, 2 runs (157 atoms): 2,052 to 3,837 s each on 16 vCPUs (Intel Xeon)."]}